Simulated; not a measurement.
{"formula": "CsKPuBr6", "space_group": "P-31c", "property": "band gap", "method": {"name": "HSE06, without phonons or spin–orbit coupling", "program": "dft", "known_error": "We have no test on such magnets, and in our tests on four magnetic dioxides of actinides HSE06 missed the measured gap by 0.3 eV on average."}, "notes": ["The least direct gap is taken within one spin.", "HSE06's band edges were sought on its k-mesh, at points where the ground state's bands lie at or near their edges, and where its own levels pointed to a narrower gap. So a place that symmetry doesn't fix is usually taken from those bands, and is only rough.", "Spin–orbit coupling, which is left out, splits a partly filled f shell, and may change this gap markedly.", "Coordinates of k are in the reciprocal axes of the conventional cell.", "The remaining notes are on the crystal's structure and ground state.", "A partly filled 5f shell has several states in r²SCAN, and a calculation can end in one that is up to 0.1 eV per atom above the lowest, with another gap and another ranking of the magnetic orders.", "r²SCAN puts the filled 5f levels of plutonium too high and the empty ones too low, so the real gap may be much wider than r²SCAN's, as it was by 1.5 to 2 eV in our tests of three dioxides.", "r²SCAN+rVV10 can choose the wrong magnetic order, or give one to a crystal that really has none."], "caution": "The crystal's structure or ground state is in some doubt; see the notes after the results.", "structure": {"cell": {"a": 8.146, "c": 13.278}, "sites": [["Cs", "2b", 0, 0, 0], ["K", "2c", "1/3", "2/3", 0.25], ["Pu", "2d", "2/3", "1/3", 0.25], ["Br", "12i", 0.0462, 0.3998, 0.6306]], "relaxed_in": "r²SCAN+rVV10", "starting_structure": "a calculated one from the Alexandria database"}, "values": {"band_gap_eV": 2.26, "gap_type": "indirect, but nearly direct", "valence_top_at": "near k = (0.67, −0.33, 0.33)", "conduction_bottom_at": "M", "least_direct_gap_eV": 2.28, "least_direct_gap_at": "near k = (0.67, −0.33, 0.33)", "band_gap_with_spin_orbit_eV": null}, "ground_state": {"method": "r²SCAN+rVV10", "program": "dft", "energy_above_hull_meV_per_atom": 75, "band_gap_eV": 1.06, "band_gap_with_spin_orbit_eV": 1.06, "magnetic_order": "ferromagnetic", "kind_of_order_is_decided_in_this_method": false}, "notes_on_the_results": {"notes": ["Both edges belong to the majority spin.", "HSE06 with spin–orbit coupling isn't set up here for magnets. The change that the coupling makes in r²SCAN+rVV10 would leave a gap of 2.26 eV, but what it does to this partly filled shell there needn't hold in HSE06.", "The remaining notes are on the crystal's structure and ground state.", "The ground state's moments on plutonium are the spins alone, without the orbital moments that spin–orbit coupling brings. The real moments on plutonium, and their order, may be quite different, or they may vanish.", "The magnetic order is undecided, since the lowest states are too close to rank with confidence.", "The gap depends on the order: in r²SCAN+rVV10 and on the same k-points, another state, with opposed spins and no net moment, has a gap that is 0.07 eV wider.", "A distortion to a lower symmetry strains the crystal by up to 2.2% and shifts atoms by up to 0.06 Å, which is averaged out in the structure that is given.", "The magnetic order is in doubt, since the runs that ranked the orders may have filled the orbitals differently."]}, "run_times": {"this_property": ["HSE06 single point with band energies, 2 runs (18 atoms, 12 k-points, bands at 4 k-points, spin-polarised): 20 to 26 min each on 32 vCPUs (Intel Xeon).", "PBEsol+U single point, 2 runs (18 atoms, 4 k-points, spin-polarised): 41 s to 5.0 min each on 4 vCPUs (Intel Xeon).", "PBEsol+U search for the lowest filling of the orbitals (18 atoms, 4 k-points, spin-polarised, light settings): 12 min on 4 vCPUs (Intel Xeon).", "Together these used 25 vCPU-hours."]}}